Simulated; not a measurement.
{"formula": "NbPt", "space_group": "Pmma", "property": "Bader charges", "method": {"name": "r²SCAN, with Bader's analysis of the density", "program": "our DFT code", "known_error": "In our tests on over 100 crystals, our DFT code's and VASP's mean charges of an element differed by 0.01 e in the median, and by about 0.3 e at most, in perchlorates, where our DFT code's match a calculation with all the electrons."}, "notes": ["A Bader charge is not an oxidation state: in a salt it's usually smaller, and in an alloy it also counts how the atoms share the space.", "Our own script averages the atoms' charges, and gives any maximum of the density on a bond between two like atoms of a non-metal or metalloid to those atoms.", "Electrons between the atoms, as in an electride, count as an atom's unless the density has a maximum there.", "The values leave out spin–orbit coupling.", "The remaining notes are on the crystal's structure and ground state.", "A real form can lie above another if it is made at high pressure or temperature. DFT can also misrank two forms, as r²SCAN puts rutile above anatase, and hcp Co above bcc."], "caution": "The crystal's structure or ground state is in some doubt; see the notes after the results.", "values": {"mean_charges_e": {"Nb": 1.2, "Pt": -1.2}, "mean_basin_volumes_Å3": {"Nb": 13.2, "Pt": 19.3}}, "structure": {"cell": {"a": 4.644, "b": 2.781, "c": 5.036}, "sites": [["Nb", "2e", 0.25, 0, 0.1795], ["Pt", "2f", 0.25, 0.5, 0.6727]], "relaxed_in": "r²SCAN", "starting_structure": "a calculated one from the Materials Project"}, "ground_state": {"method": "r²SCAN", "program": "our DFT code", "energy_above_hull_meV_per_atom": 20, "magnetic_order": "ferromagnetic", "kind_of_order_is_decided_in_this_method": false}, "notes_on_the_results": {"notes": ["The remaining notes are on the crystal's structure and ground state.", "The crystal lies 20 meV per atom above another structure of this formula, one built by analogy with a form of VPt, in space group P4/mmm.", "The magnetic order is undecided, since the lowest states are too close to rank with confidence. DFT often gives a metal weak moments that the real one lacks, so this one's may not be real."]}, "run_times": {"this_property": ["Our DFT code, r²SCAN single point with Bader charges (4 atoms, 3,240 k-points, spin-polarised): 41 s on 16 vCPUs (Intel Xeon)."]}}